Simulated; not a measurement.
{"formula": "Sr2TiSnO6", "space_group": "Fm-3m", "property": "effective masses", "method": {"name": "r²SCAN without spin–orbit coupling or phonons, as the bare bands' conductivity masses, averaged over each edge's carriers at 300 K", "program": "The DFT code and BoltzTraP2 26.3.1"}, "notes": ["The distance to the next band is the least at one k-point, among the states within 0.1 eV of the edge.", "The remaining notes are on the crystal's structure and ground state.", "In a wide-gap oxide of Ti, V, Nb, Ta, Mo or W, the gap in r²SCAN is typically 0 to 15% below the measured edge of absorption, by our tests."], "caution": "Some of these results are doubtful; see the notes after them.", "values": {"electron_mass_mₑ": 4.2, "electron_density_of_states_mass_mₑ": 16, "effective_density_of_conduction_states_at_300_K_per_cm3": 1.6e+21, "conduction_bottom_at": "X", "distance_to_the_next_conduction_band_eV": 0.0, "hole_mass_mₑ": 1.8, "hole_density_of_states_mass_mₑ": 5.3, "effective_density_of_valence_states_at_300_K_per_cm3": 3.1e+20, "valence_top_at": "Γ", "distance_to_the_next_valence_band_eV": 0.0}, "structure": {"cell": {"a": 7.968}, "sites": [["Sr", "8c", 0.25, 0.25, 0.25], ["Ti", "4a", 0, 0, 0], ["Sn", "4b", 0.5, 0.5, 0.5], ["O", "24e", 0.2445, 0, 0]], "relaxed_in": "r²SCAN", "starting_structure": "a calculated one from the Materials Project"}, "ground_state": {"method": "r²SCAN", "program": "dft", "energy_above_hull_meV_per_atom": 16, "magnetic_order": "none"}, "notes_on_the_results": {"notes": ["Three bands meet at the valence top, to within 5 meV.", "HSE06 puts the conduction bottom at Γ, so the electrons' masses may differ from these."], "on_the_method": {"known_error": "We have no test on bands as narrow as its electrons', whose masses depend strongly on the functional, and whose real carriers often hop as small polarons, while in our tests the holes' masses of nine semiconductors were 13% off HSE06's."}}, "run_times": {"this_property": ["r²SCAN single point with band energies, 3 runs (10 atoms, 4×4×4 k-mesh): from 5 s (bands at 1 k-point) to 14 s (bands at 121 k-points) on 4 vCPUs (AMD EPYC), summing to 26 s.", "r²SCAN single point with band energies, 3 runs (10 atoms, 4×4×4 k-mesh): from 6 s (bands at 248 k-points) to 8 s (bands at 320 k-points) on 16 vCPUs (AMD EPYC), summing to 22 s.", "BoltzTraP2, band interpolation and Boltzmann transport (10 atoms, 6 bands, 367 irreducible k-points): 11 s on 4 vCPUs (AMD EPYC).", "Together these used 8.3 vCPU-minutes."]}}